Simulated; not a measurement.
{"formula": "ZnTe", "space_group": "F-43m", "property": "band gap", "method": {"name": "HSE06, without phonons or spin–orbit coupling, but for the values that name the coupling", "program": "dft", "known_error": "In our tests on 150 semiconductors to which it gave 1 to 4 eV, HSE06 missed the measured gap by 0.3 eV on average, and was up to about 1 eV too narrow in ionic ones."}, "notes": ["The change that spin–orbit coupling makes to the gap is from HSE06 made self-consistent with it.", "In our tests on 16 gaps under 4 eV, HSE06 with the coupling was 0.2 eV narrower than measured on average, and it can be 1 eV narrower in an ionic crystal."], "structure": {"cell": {"a": 6.082}, "sites": [["Zn", "4a", 0, 0, 0], ["Te", "4c", 0.25, 0.25, 0.25]], "relaxed_in": "r²SCAN+rVV10", "starting_structure": "a measured one from the Crystallography Open Database"}, "values": {"band_gap_eV": 2.32, "gap_type": "direct", "valence_top_at": "Γ", "conduction_bottom_at": "Γ", "least_direct_gap_eV": 2.32, "band_gap_with_spin_orbit_eV": 2.01, "least_direct_gap_with_spin_orbit_eV": 2.01}, "measured": ["The measured band gap is 2.39 eV, at 2 K, taken here to be of the form with space group F-43m (quoted by Camargo-Martínez and Baquero, arXiv:1206.3780, 2012).", "A measured gap includes the effects of vibrations and of spin–orbit coupling, which usually narrow it, and an optical one is lower again by the exciton's binding. Where the gap is indirect, a value that isn't said to be direct or indirect may be the lowest direct gap.", "Measured: band gap 2.26 eV (bulk).", "Measured: band gap 2.26 eV (cubic, 300 K).", "Measured: band gap 2.25 eV (zinc blende).", "Measured: band gap 2.39 eV (2 K)."], "ground_state": {"method": "r²SCAN+rVV10", "program": "dft", "energy_above_hull_meV_per_atom": 0, "band_gap_eV": 1.83, "band_gap_with_spin_orbit_eV": 1.56, "magnetic_order": "none"}, "run_times": {"this_property": ["HSE06 single point with band energies (2 atoms, 6×6×6 k-mesh, bands at 3 k-points): 22 s on 16 vCPUs (Intel Xeon).", "HSE06 single point (2 atoms, 4×4×4 k-mesh): 3 s on 16 vCPUs (AMD EPYC).", "HSE06+SOC single point (2 atoms, 4×4×4 k-mesh): 13 s on 16 vCPUs (AMD EPYC).", "Together these used 10 vCPU-minutes."]}}